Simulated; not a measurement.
{"formula": "CuFe2Ti3(PO4)6", "space_group": "P1", "property": "orbital make-up of the electronic states", "method": {"name": "r²SCAN+U (U = 2.5 eV on Fe and 1.4 eV on Ti), with Löwdin's projections of the states", "program": "our DFT code", "known_error": "In our tests on eleven compounds of Cr to Ni, VASP's U, which acts on other orbitals than our DFT code's, gave the d states 1 to 9 points more of the valence edge, in one made the lowest empty state another band's, and moved the d states' centre up by up to 0.4 eV and the anion's p down by up to 0.6 in the five where those were compared, while another choice of orbitals often changes a share by 10 to 60% of itself."}, "notes": ["Our DFT code projects the states on free atoms' orbitals, made orthogonal by Löwdin's method, and our own script averages over energy, so counts and shares are approximate.", "A shell's centre is the mean energy of the middle 80% of its filled states, over all its element's atoms, and its marks are the means around their 10% and 90% points. Its count includes its share of the bonds, so a formally empty shell has one too.", "What a shell has below the lowest energy that is counted, as in the 2s bands of N, O and F, is left out, so its count can be short.", "Energies are from the valence-band top, and states are counted down to −12 eV. A shell may have gaps between its marks, so its centre is a mean and needn't be a level. Weight in a distant band can pull a mark far out, and the centre too.", "The U lowers the filled states of the shell that it acts on and raises the empty ones, so these figures depend on its size.", "The shares of the highest filled and the lowest empty state are means over any states that are degenerate with them. Those within 0.3 eV can differ, since a flatter band nearby can outweigh that state.", "The rest of the states lies in shells that aren't named, such as most elements' outer s, or in no orbital, as between the atoms. Most metals' empty p shells aren't projected on, so their neighbours' counts and shares take in part of that weight.", "The remaining notes are on the crystal's structure and ground state.", "r²SCAN binds monovalent Cu in oxides too weakly against divalent Cu and the metal, by about 0.1 eV for each Cu atom in our test against measurement. So it makes Cu₂O unstable against CuO and Cu, though the real one is stable.", "r²SCAN+U can choose the wrong magnetic order, or give one to a crystal that really has none.", "With a U, an order of the d orbitals can distort a crystal far more than it really does."], "caution": "The crystal's structure or ground state is in some doubt; see the notes after the results.", "values": {"filled_shells": {"Cu 3d": {"electrons_per_atom": 9.1, "centre_eV": -2.24, "lower_mark_eV": -5.1, "upper_mark_eV": -0.5}, "Fe 3d": {"electrons_per_atom": 6.1, "centre_eV": -3.83, "lower_mark_eV": -6.5, "upper_mark_eV": -0.8}, "Ti 3d": {"electrons_per_atom": 1.9, "centre_eV": -5.68, "lower_mark_eV": -8.9, "upper_mark_eV": -2.8}, "P 3p": {"electrons_per_atom": 1.0, "centre_eV": -6.84, "lower_mark_eV": -8.1, "upper_mark_eV": -3.8}, "O 2p": {"electrons_per_atom": 5.0, "centre_eV": -4.63, "lower_mark_eV": -8.3, "upper_mark_eV": -2.1}}, "shares_within_0.3_eV_of_the_valence_band_top_percent": {"Cu 3d": 53, "Fe 3d": 21, "O 2p": 20, "P 3p": 1, "Ti 3d": 1, "the rest": 4}, "shares_within_0.3_eV_of_the_conduction_band_bottom_percent": {"Cu 3d": 71, "O 2p": 18, "Ti 3d": 3, "P 3p": 1, "the rest": 7}, "shares_of_the_highest_filled_state_percent": {"Cu 3d": 68, "O 2p": 26, "P 3p": 1, "Ti 3d": 1, "the rest": 4}, "shares_of_the_lowest_empty_state_percent": {"Cu 3d": 72, "O 2p": 16, "Ti 3d": 3, "P 3p": 2, "the rest": 7}, "other_spins_edge_below_the_valence_band_top_eV": 0.28, "other_spins_edge_above_the_conduction_band_bottom_eV": 0.4, "top_and_bottom_have_opposite_spins": false}, "structure": {"cell": {"a": 8.417, "b": 8.418, "c": 8.536, "alpha": 90.88, "beta": 119.35, "gamma": 118.56}, "sites": [["Cu", "1a", 0, 0, 0], ["Fe", "1a", 0.7081, 0.6371, 0.3486], ["Fe", "1a", 0.709, 0.1304, 0.8484], ["Ti", "1a", 0.4111, 0.7816, 0.199], ["Ti", "1a", 0.418, 0.2776, 0.7042], ["Ti", "1a", 0.9949, 0.4917, 0.492], ["P", "1a", 0.2, 0.8898, 0.8044], ["P", "1a", 0.2067, 0.3893, 0.8921], ["P", "1a", 0.4914, 0.6773, 0.5915], ["P", "1a", 0.4989, 0.188, 0.3925], ["P", "1a", 0.9022, 0.5938, 0.0911], ["P", "1a", 0.9127, 0.0896, 0.3047], ["O", "1a", 0.0171, 0.2363, 0.8944], ["O", "1a", 0.0359, 0.7284, 0.6094], ["O", "1a", 0.0733, 0.9471, 0.8372], ["O", "1a", 0.1174, 0.4688, 0.733], ["O", "1a", 0.1333, 0.6437, 0.1565], ["O", "1a", 0.1349, 0.134, 0.4716], ["O", "1a", 0.2525, 0.6128, 0.5021], ["O", "1a", 0.2969, 0.1725, 0.2435], ["O", "1a", 0.3184, 0.8244, 0.9658], ["O", "1a", 0.3281, 0.3214, 0.8537], ["O", "1a", 0.3855, 0.0497, 0.7927], ["O", "1a", 0.3864, 0.5526, 0.0853], ["O", "1a", 0.5121, 0.0194, 0.3402], ["O", "1a", 0.5117, 0.5147, 0.6583], ["O", "1a", 0.5278, 0.1889, 0.5871], ["O", "1a", 0.5345, 0.692, 0.4334], ["O", "1a", 0.6384, 0.8678, 0.745], ["O", "1a", 0.6965, 0.3839, 0.431], ["O", "1a", 0.7331, 0.8941, 0.2856], ["O", "1a", 0.7369, 0.3942, 0.9335], ["O", "1a", 0.8657, 0.7436, 0.0285], ["O", "1a", 0.8699, 0.5678, 0.2566], ["O", "1a", 0.8848, 0.2461, 0.355], ["O", "1a", 0.8903, 0.0873, 0.1164]], "relaxed_in": "r²SCAN+U (U = 2.5 eV on Fe and 1.4 eV on Ti)", "starting_structure": "a calculated one from the Materials Project"}, "ground_state": {"method": "r²SCAN+U", "program": "our DFT code", "energy_above_hull_meV_per_atom": 33, "magnetic_order": "ferrimagnetic", "kind_of_order_is_decided_in_this_method": false}, "notes_on_the_results": {"notes": ["The remaining notes are on the crystal's structure and ground state.", "The crystal's relaxation began in space group R3 with 36 atoms in the primitive cell, and didn't keep that symmetry.", "The magnetic order is undecided, since the lowest states are too close to rank with confidence.", "The electrons with a U may settle in several states, and this is the lowest that a search found in this cell.", "The crystal has moments on Cu, which has no U, and in our tests on such compounds the gap in r²SCAN+U was typically a third of HSE06's."]}, "run_times": {"this_property": ["Our DFT code, r²SCAN+U single point with density of states (36 atoms, 4×4×4 k-mesh, 576-point k-mesh for the density of states, spin-polarised): 13 min on 16 vCPUs (AMD EPYC)."]}}